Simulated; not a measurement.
{"material": "Ba on β-Ga₂O₃(001)", "family": "contacts to zinc oxide and gallium oxide", "design": {"semiconductor": "beta-Ga2O3", "face": "(001)", "contact": "Ba"}, "name": "Ba on β-Ga₂O₃(001)", "semiconductor": "beta-Ga2O3", "semiconductor_face": "(001)", "contact": "Ba", "contact_structure": "bcc", "contact_space_group": "Im-3m", "spin": "none, so any magnetic order is left out", "terminating_element": null, "segregated_element": null, "method": "Periodic cells of alternating semiconductor and contact, each with two interfaces and its own orientation of the contact, which takes the strain. The learned potential PET-MAD chose each cell's endings and arrangement. The DFT code then relaxed all but the semiconductor's middle in r²SCAN (PAW, 480 eV). A barrier joins r²SCAN's Fermi level to the bulk's HSE06 band edges through the electrostatic potential in that middle. It and the interface energy are means of the cell's two interfaces. The interface energy is against the bulk semiconductor and the strained contact, whose strain energy is the learned potential's, at the chemical potentials given, which are in the middle of any range that is left free, and against the pure element for any added atoms. That with no reservoir has each cell at the potentials that favour it least, of those that the two crystals allow. A relaxation has settled once its forces are under 0.12 eV/Å and the next step promises under 0.03 eV, or once they are under 0.35 eV/Å and two steps have gained under 0.03 eV.", "check_against_measurements": {"summary": "This method failed its comparison with measurements on such contacts. Against published electron barriers of 28 contacts on ZnO and β-Ga₂O₃, it was 0.57 eV off (root mean square), and 0.28 eV too low on average. The difference between two contacts was 0.75 eV off, which is worse than the 0.25 eV of predicting none, as it makes barriers vary with the metal far more than measured ones do. Compounds and interface energies are unchecked. That comparison came before the search was made to favour stoichiometric faces, and a rerun of most of its cases was still worse than predicting none. The calculated gaps of ZnO and β-Ga₂O₃ are only 2.50 and 4.19 eV, against a measured 3.35 (as quoted in Allen's thesis, University of Canterbury, 2008) and 4.88 (as quoted by Mock et al., Physical Review B 96, 245205, 2017), so hole barriers are probably too low. So these values are this method's, and aren't known to be a real contact's.", "properties": {}}, "notes": ["every interface is clean and at 0 K; the search lets the outer 3 to 4 Å of each crystal mix, which for a reactive metal can take up most or all of the contact, as that may be only 11 Å thick", "the search is short and can miss the lowest arrangement, and the barriers have no image lowering or band bending", "the k-mesh is shifted to leave out the zone's centre, so states at a band's very edge aren't sampled; a negative barrier means that the Fermi level lies in the band, and its size is rough", "in choosing the cells, any more or less O than a stoichiometric face has was priced at whichever end of the semiconductor's range of chemical potentials favours it least"], "caution": "Some of these results are doubtful; see the notes after them.", "electron_barrier_eV": -0.38, "hole_barrier_eV": 4.56, "hse06_band_gap_eV": 4.19, "interface_energy_J_per_m2": -3.16, "interface_energy_with_no_reservoir_J_per_m2": -1.48, "values_are": "means over the cells", "cells_without_a_result": 0, "barrier_standard_error_eV": 0.27, "barrier_standard_error_is": "from the 0.27 eV by which such a contact's cells usually scatter", "chemical_potentials_against_the_elements_eV": {"Ga": -2.61, "O": -1.74, "Ba": 0.0}, "cells": [{"contact_face": "(110)", "contact_strains_percent": [7.0, -4.1], "area_angstrom2": 74.5, "formula": "Ba21Ga64O105", "electron_barrier_eV": -0.38, "hole_barrier_eV": 4.56, "interface_energy_J_per_m2": -3.16, "rough_electron_barriers_at_the_semiconductors_upper_and_lower_faces_from_the_field_in_its_middle_eV": [-0.31, -0.45], "k_mesh": [4, 4, 1], "largest_force_eV_per_angstrom": 0.062, "relaxation_settled": true, "thickest_mixed_layer_angstrom": 3.2, "contact_atoms": 21, "contact_atoms_over_3.6_angstrom_from_the_semiconductors": 6, "structure_from_the_learned_potential": {"lattice_angstrom": [[4.557, 6.128, 0.0], [-7.596, 6.128, 0.0], [-2.707, 1.053, 40.097]], "species": ["O", "O", "O", "Ba", "Ba", "Ba", "Ba", "O", "O", "O", "O", "O", "O", "Ga", "Ga", "O", "O", "O", "O", "Ga", "Ga", "Ga", "Ga", "Ga", "Ga", "O", "O", "O", "O", "O", "O", "O", "O", "Ga", "Ga", "Ga", "Ga", "O", "O", "O", "O", "Ga", "Ga", "Ga", "Ga", "O", "O", "O", "O", "O", "O", "O", "O", "Ga", "Ga", "Ga", "Ga", "O", "O", "O", "O", "Ga", "Ga", "Ga", "Ga", "O", "O", "O", "O", "O", "O", "O", "O", "Ga", "Ga", "Ga", "Ga", "O", "O", "O", "O", "Ga", "Ga", "Ga", "Ga", "O", "O", "O", "O", "O", "O", "O", "O", "Ga", "Ga", "Ga", "Ga", "O", "O", "O", "O", "Ga", "Ga", "Ga", "Ga", "O", "O", "O", "O", "O", "O", "O", "O", "Ga", "Ga", "Ga", "Ga", "O", "O", "O", "O", "Ga", "Ga", "Ga", "Ga", "O", "O", "O", "O", "O", "O", "O", "O", "Ga", "Ga", "Ga", "Ga", "O", "O", "O", "O", "Ga", "Ga", "Ga", "Ga", "O", "O", "O", "O", "O", "O", "O", "O", "Ga", "Ga", "Ga", "Ga", "Ga", "O", "O", "O", "O", "Ga", "Ga", "Ga", "O", "O", "O", "O", "O", "Ba", "O", "O", "Ba", "Ba", "Ba", "Ba", "O", "Ba", "Ba", "Ba", "Ba", "Ba", "Ba", "Ba", "Ba", "Ba", "Ba", "Ba", "Ba"], "cartesian_positions_angstrom": [[-5.929, 4.942, -15.262], [1.6, 5.098, -14.327], [-0.177, 8.306, -13.77], [-1.015, 10.547, -12.682], [2.046, 7.657, -12.864], [-1.611, 6.399, -12.761], [1.695, 3.908, -12.028], [-1.307, 3.772, -12.192], [-3.261, 9.747, -12.043], [2.884, 6.072, -10.89], [-6.09, 6.081, -10.795], [0.008, 6.148, -10.781], [-3.044, 6.104, -10.761], [-1.455, 3.462, -10.394], [-3.11, 9.398, -10.271], [-0.021, 2.24, -10.12], [-1.494, 8.424, -10.113], [1.54, 8.489, -10.203], [-4.666, 8.398, -9.963], [-0.108, 0.246, -9.916], [-4.571, 6.452, -9.76], [1.508, 6.457, -9.651], [-1.55, 6.461, -9.597], [0.042, 9.039, -9.331], [1.382, 2.687, -9.013], [-3.07, 10.745, -8.913], [-1.47, 4.603, -8.884], [1.475, 4.56, -8.811], [-4.583, 4.658, -8.794], [2.981, 6.702, -8.245], [-6.055, 6.843, -8.189], [0.012, 6.85, -8.228], [-2.988, 6.718, -8.161], [3.026, 4.874, -7.457], [-6.105, 4.877, -7.478], [0.01, 4.846, -7.453], [-3.051, 4.9, -7.414], [0.115, 2.825, -7.287], [-1.471, 9.039, -7.261], [-3.088, 2.907, -7.312], [-4.62, 9.016, -7.189], [-1.521, 1.91, -6.933], [-3.028, 8.072, -6.875], [0.004, 8.014, -6.735], [-6.022, 7.889, -6.644], [-3.041, 11.315, -6.31], [-4.585, 5.231, -6.278], [1.502, 5.218, -6.284], [-1.495, 5.13, -6.307], [-0.0, 7.567, -5.017], [-1.514, 1.554, -5.131], [-3.036, 7.647, -5.094], [-6.08, 7.499, -4.946], [-3.038, 10.878, -4.484], [-4.557, 4.751, -4.484], [1.519, 4.751, -4.484], [-1.519, 4.751, -4.484], [0.0, 3.757, -4.196], [-4.557, 9.885, -4.196], [-3.038, 3.757, -4.196], [-1.519, 9.885, -4.196], [0.0, 1.848, -3.866], [-4.557, 7.976, -3.866], [1.519, 7.976, -3.866], [-1.519, 7.976, -3.866], [-3.038, 12.213, -3.178], [-4.557, 6.085, -3.178], [1.519, 6.085, -3.178], [-1.519, 6.085, -3.178], [0.0, 8.141, -2.462], [-1.519, 2.013, -2.462], [-3.038, 8.141, -2.462], [-6.076, 8.141, -2.462], [0.0, 6.251, -1.775], [3.038, 6.251, -1.775], [-3.038, 6.251, -1.775], [-6.076, 6.251, -1.775], [0.0, 4.341, -1.445], [3.038, 4.341, -1.445], [-3.038, 4.341, -1.445], [-1.519, 10.469, -1.445], [0.0, 9.476, -1.156], [-1.519, 3.348, -1.156], [-3.038, 9.476, -1.156], [1.519, 3.348, -1.156], [0.0, 0.476, -0.616], [-4.557, 6.604, -0.616], [1.519, 6.604, -0.616], [-1.519, 6.604, -0.616], [0.0, 9.008, 0.616], [-1.519, 2.88, 0.616], [-3.038, 9.008, 0.616], [1.519, 2.88, 0.616], [0.0, 0.008, 1.156], [-4.557, 6.136, 1.156], [1.519, 6.136, 1.156], [-1.519, 6.136, 1.156], [0.0, 5.143, 1.445], [3.038, 5.143, 1.445], [-3.038, 5.143, 1.445], [-6.076, 5.143, 1.445], [0.0, 3.233, 1.775], [-4.557, 9.361, 1.775], [-3.038, 3.233, 1.775], [-1.519, 9.361, 1.775], [0.0, 1.343, 2.462], [-4.557, 7.471, 2.462], [1.519, 7.471, 2.462], [-1.519, 7.471, 2.462], [0.0, 9.527, 3.178], [-1.519, 3.399, 3.178], [-3.038, 9.527, 3.178], [1.519, 3.399, 3.178], [0.0, 7.636, 3.866], [-1.519, 1.509, 3.866], [-3.038, 7.636, 3.866], [-6.076, 7.636, 3.866], [0.0, 5.727, 4.196], [3.038, 5.727, 4.196], [-3.038, 5.727, 4.196], [-6.076, 5.727, 4.196], [-4.557, 4.734, 4.484], [-1.519, 4.734, 4.484], [-3.038, 10.861, 4.484], [1.519, 4.734, 4.484], [0.028, 1.852, 5.098], [-4.556, 8.15, 4.915], [1.519, 7.99, 5.075], [-1.548, 7.958, 5.102], [-4.564, 4.25, 6.271], [-1.53, 4.33, 6.307], [-3.048, 10.417, 6.3], [1.54, 4.279, 6.318], [-4.552, 7.797, 6.604], [1.517, 7.519, 6.832], [-1.533, 7.502, 6.865], [0.023, 1.453, 6.877], [3.064, 6.576, 7.218], [-0.007, 6.538, 7.23], [-5.947, 6.63, 7.224], [-3.177, 6.606, 7.226], [-1.513, 10.69, 7.406], [-3.056, 4.558, 7.423], [0.001, 4.62, 7.466], [3.037, 4.673, 7.486], [-3.066, 2.718, 8.188], [-1.503, 8.845, 8.198], [-0.013, 2.775, 8.214], [-4.516, 8.795, 8.163], [-2.999, 10.955, 8.84], [-4.573, 4.861, 8.831], [1.52, 4.818, 8.927], [-1.592, 4.822, 8.902], [-4.553, 6.742, 8.846], [-0.008, 9.022, 9.586], [-1.587, 2.976, 9.657], [-2.978, 9.124, 9.675], [1.416, 3.02, 9.773], [3.084, 7.136, 10.004], [-5.972, 7.203, 9.961], [-0.046, 7.103, 10.07], [-3.139, 7.174, 9.982], [-7.484, 6.144, 10.138], [-1.616, 6.112, 10.233], [1.531, 6.123, 10.26], [-4.557, 9.458, 10.715], [-1.492, 9.425, 10.854], [-3.13, 3.194, 10.862], [-0.101, 3.259, 10.892], [-2.713, 11.972, 11.945], [-4.494, 5.521, 11.793], [-1.819, 5.906, 12.05], [1.631, 5.901, 12.107], [-1.195, 1.539, 12.638], [-0.383, 7.98, 12.746], [-3.854, 10.027, 12.893], [-0.084, 4.605, 13.313], [-0.394, 6.527, 14.996], [1.322, 7.148, 16.628], [-2.405, 5.936, 16.269], [-2.147, 10.249, 17.059], [1.237, 2.393, 16.878], [-0.437, 8.523, 20.667], [-4.61, 6.972, 20.364], [3.212, 5.564, 20.184], [-0.896, 4.065, 20.208], [-3.066, 9.894, 24.037], [0.195, 1.645, 23.846], [1.019, 6.204, 24.415], [-2.795, 5.302, 24.303]]}, "structure_relaxed_in_r2scan": {"lattice_angstrom": [[4.557, 6.128, 0.0], [-7.596, 6.128, 0.0], [-2.664, 1.113, 40.308]], "species": ["O", "O", "O", "Ba", "Ba", "Ba", "Ba", "O", "O", "O", "O", "O", "O", "Ga", "Ga", "O", "O", "O", "O", "Ga", "Ga", "Ga", "Ga", "Ga", "Ga", "O", "O", "O", "O", "O", "O", "O", "O", "Ga", "Ga", "Ga", "Ga", "O", "O", "O", "O", "Ga", "Ga", "Ga", "Ga", "O", "O", "O", "O", "O", "O", "O", "O", "Ga", "Ga", "Ga", "Ga", "O", "O", "O", "O", "Ga", "Ga", "Ga", "Ga", "O", "O", "O", "O", "O", "O", "O", "O", "Ga", "Ga", "Ga", "Ga", "O", "O", "O", "O", "Ga", "Ga", "Ga", "Ga", "O", "O", "O", "O", "O", "O", "O", "O", "Ga", "Ga", "Ga", "Ga", "O", "O", "O", "O", "Ga", "Ga", "Ga", "Ga", "O", "O", "O", "O", "O", "O", "O", "O", "Ga", "Ga", "Ga", "Ga", "O", "O", "O", "O", "Ga", "Ga", "Ga", "Ga", "O", "O", "O", "O", "O", "O", "O", "O", "Ga", "Ga", "Ga", "Ga", "O", "O", "O", "O", "Ga", "Ga", "Ga", "Ga", "O", "O", "O", "O", "O", "O", "O", "O", "Ga", "Ga", "Ga", "Ga", "Ga", "O", "O", "O", "O", "Ga", "Ga", "Ga", "O", "O", "O", "O", "O", "Ba", "O", "O", "Ba", "Ba", "Ba", "Ba", "O", "Ba", "Ba", "Ba", "Ba", "Ba", "Ba", "Ba", "Ba", "Ba", "Ba", "Ba", "Ba"], "cartesian_positions_angstrom": [[-5.978, 4.899, -15.354], [1.561, 5.188, -14.335], [-0.18, 8.34, -13.73], [-1.041, 10.594, -12.795], [2.068, 7.661, -12.94], [-1.598, 6.388, -12.806], [1.674, 3.896, -12.143], [-1.297, 3.774, -12.159], [-3.27, 9.765, -12.051], [2.87, 6.064, -10.897], [-6.095, 6.072, -10.801], [-0.006, 6.15, -10.752], [-3.043, 6.105, -10.756], [-1.465, 3.454, -10.385], [-3.124, 9.412, -10.294], [-0.036, 2.225, -10.103], [-1.522, 8.427, -10.087], [1.536, 8.48, -10.185], [-4.668, 8.398, -9.959], [-0.117, 0.242, -9.952], [-4.577, 6.457, -9.786], [1.502, 6.461, -9.664], [-1.554, 6.46, -9.605], [0.024, 9.085, -9.408], [1.377, 2.697, -9.04], [-3.073, 10.753, -8.91], [-1.484, 4.599, -8.868], [1.476, 4.556, -8.788], [-4.581, 4.668, -8.789], [2.965, 6.702, -8.234], [-6.044, 6.839, -8.175], [0.002, 6.805, -8.186], [-2.974, 6.716, -8.143], [3.027, 4.881, -7.468], [-6.109, 4.891, -7.486], [0.007, 4.87, -7.452], [-3.043, 4.898, -7.421], [0.111, 2.833, -7.271], [-1.477, 9.054, -7.231], [-3.078, 2.913, -7.274], [-4.605, 9.027, -7.161], [-1.517, 1.911, -6.931], [-3.022, 8.071, -6.876], [0.004, 8.022, -6.754], [-6.02, 7.909, -6.655], [-3.043, 11.328, -6.298], [-4.583, 5.23, -6.268], [1.508, 5.21, -6.267], [-1.496, 5.14, -6.287], [-0.001, 7.596, -5.01], [-1.511, 1.555, -5.105], [-3.036, 7.654, -5.073], [-6.077, 7.53, -4.942], [-3.038, 10.878, -4.484], [-4.557, 4.751, -4.484], [1.519, 4.751, -4.484], [-1.519, 4.751, -4.484], [0.0, 3.757, -4.196], [-4.557, 9.885, -4.196], [-3.038, 3.757, -4.196], [-1.519, 9.885, -4.196], [0.0, 1.848, -3.866], [-4.557, 7.976, -3.866], [1.519, 7.976, -3.866], [-1.519, 7.976, -3.866], [-3.038, 12.213, -3.178], [-4.557, 6.085, -3.178], [1.519, 6.085, -3.178], [-1.519, 6.085, -3.178], [0.0, 8.141, -2.462], [-1.519, 2.013, -2.462], [-3.038, 8.141, -2.462], [-6.076, 8.141, -2.462], [0.0, 6.251, -1.775], [3.038, 6.251, -1.775], [-3.038, 6.251, -1.775], [-6.076, 6.251, -1.775], [0.0, 4.341, -1.445], [3.038, 4.341, -1.445], [-3.038, 4.341, -1.445], [-1.519, 10.469, -1.445], [0.0, 9.476, -1.156], [-1.519, 3.348, -1.156], [-3.038, 9.476, -1.156], [1.519, 3.348, -1.156], [0.0, 0.476, -0.616], [-4.557, 6.604, -0.616], [1.519, 6.604, -0.616], [-1.519, 6.604, -0.616], [0.0, 9.008, 0.616], [-1.519, 2.88, 0.616], [-3.038, 9.008, 0.616], [1.519, 2.88, 0.616], [0.0, 0.008, 1.156], [-4.557, 6.136, 1.156], [1.519, 6.136, 1.156], [-1.519, 6.136, 1.156], [0.0, 5.143, 1.445], [3.038, 5.143, 1.445], [-3.038, 5.143, 1.445], [-6.076, 5.143, 1.445], [0.0, 3.233, 1.775], [-4.557, 9.361, 1.775], [-3.038, 3.233, 1.775], [-1.519, 9.361, 1.775], [0.0, 1.343, 2.462], [-4.557, 7.471, 2.462], [1.519, 7.471, 2.462], [-1.519, 7.471, 2.462], [0.0, 9.527, 3.178], [-1.519, 3.399, 3.178], [-3.038, 9.527, 3.178], [1.519, 3.399, 3.178], [0.0, 7.636, 3.866], [-1.519, 1.509, 3.866], [-3.038, 7.636, 3.866], [-6.076, 7.636, 3.866], [0.0, 5.727, 4.196], [3.038, 5.727, 4.196], [-3.038, 5.727, 4.196], [-6.076, 5.727, 4.196], [-4.557, 4.734, 4.484], [-1.519, 4.734, 4.484], [-3.038, 10.861, 4.484], [1.519, 4.734, 4.484], [0.023, 1.841, 5.075], [-4.556, 8.115, 4.912], [1.52, 7.972, 5.054], [-1.544, 7.946, 5.076], [-4.561, 4.241, 6.245], [-1.53, 4.317, 6.286], [-3.044, 10.409, 6.276], [1.537, 4.278, 6.298], [-4.556, 7.778, 6.619], [1.517, 7.513, 6.838], [-1.537, 7.507, 6.867], [0.021, 1.454, 6.882], [3.065, 6.559, 7.165], [-0.012, 6.527, 7.17], [-5.957, 6.625, 7.195], [-3.169, 6.603, 7.2], [-1.511, 10.675, 7.406], [-3.053, 4.548, 7.425], [-0.002, 4.618, 7.481], [3.037, 4.656, 7.495], [-3.065, 2.714, 8.165], [-1.497, 8.847, 8.172], [-0.024, 2.779, 8.198], [-4.513, 8.82, 8.134], [-2.994, 10.95, 8.817], [-4.567, 4.859, 8.776], [1.512, 4.822, 8.913], [-1.591, 4.821, 8.879], [-4.553, 6.722, 8.887], [-0.002, 9.013, 9.598], [-1.582, 2.97, 9.672], [-2.98, 9.134, 9.712], [1.43, 3.027, 9.797], [3.08, 7.131, 9.988], [-5.988, 7.216, 9.934], [-0.046, 7.09, 10.035], [-3.127, 7.192, 9.955], [-7.49, 6.14, 10.127], [-1.623, 6.115, 10.229], [1.529, 6.123, 10.279], [-4.552, 9.48, 10.714], [-1.463, 9.427, 10.812], [-3.118, 3.191, 10.83], [-0.096, 3.263, 10.882], [-2.713, 11.929, 11.902], [-4.534, 5.531, 11.93], [-1.837, 5.904, 12.022], [1.622, 5.906, 12.111], [-1.148, 1.506, 12.667], [-0.396, 7.981, 12.778], [-3.948, 10.078, 12.98], [-0.166, 4.619, 13.341], [-0.411, 6.534, 14.995], [1.367, 7.138, 16.553], [-2.417, 5.911, 16.288], [-1.973, 10.245, 16.96], [1.292, 2.433, 16.942], [-0.468, 8.44, 20.679], [-4.642, 6.91, 20.48], [3.157, 5.485, 20.188], [-0.969, 4.039, 20.304], [-3.053, 9.921, 24.219], [0.122, 1.652, 23.842], [1.039, 6.225, 24.562], [-2.703, 5.431, 24.376]]}}], "notes_on_the_results": {"notes": ["in cell 1 the two interfaces together hold much more O than the semiconductor's formula gives, as the search could add and remove atoms; a real contact with less O to draw on could have another barrier", "at electron barriers under 0.31 eV the Fermi level is inside r²SCAN's own conduction band, whose electrons may hold the barrier up", "in its cell the two crystals have mixed, so the interface isn't abrupt: the barrier there is that of the mixed layer found, and not of the contact's own crystal and face, and the interface energy includes the heat of that reaction, as far as this thin cell and short search let it go", "the search could add or remove atoms at the chemical potentials given, as if from a reservoir, and the interface energy includes what that gained; had the two crystals been their only source, with pure elements left over, the same cells would give −1.48 J/m², or less if those elements reacted in turn", "the valence edge is the highest level on the k-mesh, without spin–orbit coupling, so the gap and the hole barrier may be a little over this method's converged values"]}, "run_times": ["structure search with the learned potential PET-MAD (190 atoms): 853 s on 16 vCPUs (AMD EPYC).", "r²SCAN relaxation (190 atoms): 388 s on 16 vCPUs (AMD EPYC).", "r²SCAN single point (190 atoms): 1,717 s on 16 vCPUs (Intel Xeon)."]}